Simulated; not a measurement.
{"formula": "Ca2Co2Ga3", "space_group": "C2/m", "property": "plasma frequency and Fermi velocity", "method": {"name": "r²SCAN", "program": "The DFT code and BoltzTraP2 26.3.1", "known_error": "In our tests on 28 metals, its plasma frequencies missed the measured ones by 13% in the median and were mostly too high, most of all in the magnets Fe and FeSn, at 1.7 and 2.6 times the measured."}, "notes": ["BoltzTraP2 interpolated the bands from 616 irreducible k-points. The sums over the Fermi surface are at 300 K, without spin–orbit coupling. The plasma frequency is Drude's, unscreened. All electrons are taken to have one mean free path λ, which isn't calculated. Correlations that make electrons heavier are left out.", "These are the figures of the magnetic order that is given, and can change much with that order.", "The remaining notes are on the crystal's structure and ground state.", "r²SCAN puts the magnetic metals Cr, Fe and Co too low in energy beside many of their compounds, so one that has been made can seem unstable, most of all where that element is among its competing phases.", "r²SCAN can give a metal moments that are too large, or that the real one lacks, and can choose the wrong order."], "structure": {"cell": {"a": 10.371, "b": 3.997, "c": 7.224, "beta": 120.4}, "sites": [["Ca", "4i", 0.3571, 0, 0.2347], ["Co", "4i", 0.3866, 0, 0.807], ["Ga", "2a", 0, 0, 0], ["Ga", "4i", 0.1559, 0, 0.4413]], "relaxed_in": "r²SCAN", "starting_structure": "a calculated one from the Alexandria database"}, "values": {"plasma_frequency_eV": 2.69, "rms_fermi_velocity_1e5_m_per_s": 3.33, "resistivity_times_mean_free_path_1e-16_ohm_m2": 24.6, "lowest_plasma_frequency_eV": 1.87, "highest_plasma_frequency_eV": 3.59, "resistivity_times_mean_free_path_along_best_axis_1e-16_ohm_m2": 14.6, "resistivity_times_mean_free_path_along_worst_axis_1e-16_ohm_m2": 48.4}, "ground_state": {"method": "r²SCAN", "program": "dft", "energy_above_hull_meV_per_atom": 122, "magnetic_order": "antiferromagnetic"}, "notes_on_the_results": {"notes": ["The plasma frequency is 3.59 eV along b, 2.30 at 6° from the normal to the bc plane and 1.87 at 6° from c, with a root mean square of 2.69. On their own k-mesh, these sums have 0.46 states per eV and atom at the Fermi level.", "The resistivity times λ is 14.6 × 10⁻¹⁶ Ω m² along b, 30.1 at 10° from the normal to the bc plane and 48.4 at 10° from c, with a harmonic mean of 24.6."]}, "run_times": {"this_property": ["r²SCAN single point with band energies, 5 runs (14 atoms, 378 k-points, spin-polarised): from 34 s (bands at 84 k-points) to 82 s (bands at 320 k-points) on 16 vCPUs (AMD EPYC), summing to 5.4 min.", "BoltzTraP2, band interpolation and Boltzmann transport, 3 runs (14 atoms, 16 bands): from 6 s (84 irreducible k-points) to 11 s (616 irreducible k-points) on 4 vCPUs (AMD EPYC), summing to 24 s.", "Together these used 88 vCPU-minutes."]}}